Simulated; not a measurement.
{"material": "amorphous Ga₀.₈Si₀.₂O₀.₉₇N₀.₄₂ on 4H-SiC", "family": "amorphous insulators on GaN and silicon carbide", "design": {"channel": "4H-SiC", "host": "Ga", "guest": "Si", "share": 0.2, "nitrogen": 0.3}, "what": "one periodic stack of amorphous Ga₀.₈Si₀.₂O₀.₉₇N₀.₄₂ and 4H-SiC(0001), with two interfaces", "formula": "Ga40C120H24N24O56Si130", "method": "Quenched from the melt with the learned potential PET-MAD, and partly relaxed in r²SCAN with the channel's inner planes held. The barriers use this stack's line-up, HSE06 edges for the channel, and dielectric-dependent PBE0 edges for the vibrating glass. The channel is two mirrored halves, whose backs are capped with hydrogen and face each other across a gap.", "check_against_measurements": {"summary": "Barriers for holes were compared with 18 photoemission values from three groups, mostly of simple oxides on GaN. A change of insulator within one group's values was 0.63 eV off, against 1.03 eV for predicting no change, but among the metal oxides alone it was hardly better than predicting no change. Barriers for electrons failed the same check (1.6 eV off, no better than no change), and oxynitrides, the interface's own dipole and the other properties are unchecked.", "properties": {"barrier for holes": {"bar": "missed, with an error in a change of 0.63 eV, where 0.5 was allowed and predicting no change gives 1.03", "least_change_taken_as_resolved": "0.65 eV"}}, "failed": {"barrier for electrons": "an error in a change of 1.63 eV, against a bar of 0.50 and 1.60 for predicting no change"}}, "known_limit": "Against 12 measured cases on GaN and SiC, ten of this method's conduction edges were within about 0.8 eV, as often high as low. MgO's was about 3 eV too low, and that of an oxide of Al and Ti 1.5 eV too high. So a change in the barrier for electrons between insulators was no better than predicting none.", "caveats": ["By our own rule, a cell is partly crystallised if its cations' strongest Bragg peak is over half a perfect crystal's. Glassy ones have 0.15 to 0.4 of it, and some lie between.", "The hybrid's gaps of these glasses can miss those of real films by about 2 eV either way. Silica's is 9.9 eV against a measured 8.9 (Afanas'ev and Stesmans, 2000), and MgO's barriers on GaN are 2.3 eV for holes and 0.1 for electrons, against a measured 1.2 and 2.8 (Supardan and colleagues, 2019)."], "quench_ps": 14.1, "partly_crystallised": false, "strongest_bragg_peak_of_the_cations": 0.24, "barriers_ev": {"electrons": -0.93, "holes": 1.8}, "r2scan_gap_at_one_k_point_ev": 1.379, "largest_force_left_ev_angstrom": 0.112, "structure_from_learned_potential": {"lattice_angstrom": [[9.228, 5.328, 0.0], [-9.228, 5.328, 0.0], [0.0, 0.0, 46.854]], "sites_fractional": [["Si", 0.9983, 0.5097, 0.5874], ["Si", 0.1717, 0.8391, 0.5842], ["Si", 0.0042, 0.0033, 0.5843], ["Si", 0.162, 0.3339, 0.5851], ["Si", 0.3322, 0.6652, 0.5839], ["Si", 0.336, 0.167, 0.5859], ["Si", 0.498, 0.5009, 0.5861], ["Si", 0.6665, 0.8358, 0.5843], ["Si", 0.5009, 0.0011, 0.5831], ["Si", 0.6648, 0.3343, 0.5835], ["Si", 0.8306, 0.6719, 0.5852], ["Si", 0.8316, 0.1739, 0.5843], ["C", 0.1673, 0.6691, 0.5723], ["C", 0.3345, 0.0037, 0.5704], ["C", 0.1696, 0.1699, 0.572], ["C", 0.3317, 0.499, 0.5717], ["C", 0.4982, 0.8317, 0.5708], ["C", 0.498, 0.3353, 0.5721], ["C", 0.6637, 0.6672, 0.5715], ["C", 0.835, 0.0042, 0.5722], ["C", 0.6661, 0.1691, 0.57], ["C", 0.8315, 0.5044, 0.5719], ["C", 0.0005, 0.8342, 0.5716], ["C", 0.9993, 0.3403, 0.5719], ["Si", 0.1665, 0.6666, 0.5314], ["Si", 0.3332, 0.0009, 0.5308], ["Si", 0.1675, 0.1672, 0.5315], ["Si", 0.3331, 0.4996, 0.5312], ["Si", 0.4994, 0.8325, 0.5308], ["Si", 0.4991, 0.3336, 0.5314], ["Si", 0.6658, 0.6661, 0.5313], ["Si", 0.8337, 0.001, 0.5314], ["Si", 0.6668, 0.1673, 0.5306], ["Si", 0.8333, 0.5008, 0.5315], ["Si", 0.9998, 0.8331, 0.5312], ["Si", 0.9999, 0.3351, 0.5316], ["C", 0.1667, 0.5, 0.5178], ["C", 0.3333, 0.8333, 0.5178], ["C", 0.1667, 1.0, 0.5178], ["C", 0.3333, 0.3333, 0.5178], ["C", 0.5, 0.6667, 0.5178], ["C", 0.5, 0.1667, 0.5178], ["C", 0.6667, 0.5, 0.5178], ["C", 0.8333, 0.8333, 0.5178], ["C", 0.6667, 1.0, 0.5178], ["C", 0.8333, 0.3333, 0.5178], ["C", 0.0, 0.6667, 0.5178], ["C", 0.0, 0.1667, 0.5178], ["Si", 0.1667, 0.5, 0.4774], ["Si", 0.3333, 0.8333, 0.4774], ["Si", 0.1667, 1.0, 0.4774], ["Si", 0.3333, 0.3333, 0.4774], ["Si", 0.5, 0.6667, 0.4774], ["Si", 0.5, 0.1667, 0.4774], ["Si", 0.6667, 0.5, 0.4774], ["Si", 0.8333, 0.8333, 0.4774], ["Si", 0.6667, 1.0, 0.4774], ["Si", 0.8333, 0.3333, 0.4774], ["Si", 0.0, 0.6667, 0.4774], ["Si", 0.0, 0.1667, 0.4774], ["C", 0.1667, 0.6667, 0.4639], ["C", 0.3333, 0.0, 0.4639], ["C", 0.1667, 0.1667, 0.4639], ["C", 0.3333, 0.5, 0.4639], ["C", 0.5, 0.8333, 0.4639], ["C", 0.5, 0.3333, 0.4639], ["C", 0.6667, 0.6667, 0.4639], ["C", 0.8333, 0.0, 0.4639], ["C", 0.6667, 0.1667, 0.4639], ["C", 0.8333, 0.5, 0.4639], ["C", 0.0, 0.8333, 0.4639], ["C", 0.0, 0.3333, 0.4639], ["Si", 0.1667, 0.6667, 0.4237], ["Si", 0.3333, 0.0, 0.4237], ["Si", 0.1667, 0.1667, 0.4237], ["Si", 0.3333, 0.5, 0.4237], ["Si", 0.5, 0.8333, 0.4237], ["Si", 0.5, 0.3333, 0.4237], ["Si", 0.6667, 0.6667, 0.4237], ["Si", 0.8333, 0.0, 0.4237], ["Si", 0.6667, 0.1667, 0.4237], ["Si", 0.8333, 0.5, 0.4237], ["Si", 0.0, 0.8333, 0.4237], ["Si", 0.0, 0.3333, 0.4237], ["C", 1.0, 0.5, 0.4103], ["C", 0.1667, 0.8333, 0.4103], ["C", 0.0, 0.0, 0.4103], ["C", 0.1667, 0.3333, 0.4103], ["C", 0.3333, 0.6667, 0.4103], ["C", 0.3333, 0.1667, 0.4103], ["C", 0.5, 0.5, 0.4103], ["C", 0.6667, 0.8333, 0.4103], ["C", 0.5, 1.0, 0.4103], ["C", 0.6667, 0.3333, 0.4103], ["C", 0.8333, 0.6667, 0.4103], ["C", 0.8333, 0.1667, 0.4103], ["Si", 1.0, 0.5, 0.3699], ["Si", 0.1667, 0.8333, 0.3699], ["Si", 0.0, 0.0, 0.3699], ["Si", 0.1667, 0.3333, 0.3699], ["Si", 0.3333, 0.6667, 0.3699], ["Si", 0.3333, 0.1667, 0.3699], ["Si", 0.5, 0.5, 0.3699], ["Si", 0.6667, 0.8333, 0.3699], ["Si", 0.5, 1.0, 0.3699], ["Si", 0.6667, 0.3333, 0.3699], ["Si", 0.8333, 0.6667, 0.3699], ["Si", 0.8333, 0.1667, 0.3699], ["C", 0.1667, 0.6667, 0.3565], ["C", 0.3333, 0.0, 0.3565], ["C", 0.1667, 0.1667, 0.3565], ["C", 0.3333, 0.5, 0.3565], ["C", 0.5, 0.8333, 0.3565], ["C", 0.5, 0.3333, 0.3565], ["C", 0.6667, 0.6667, 0.3565], ["C", 0.8333, 0.0, 0.3565], ["C", 0.6667, 0.1667, 0.3565], ["C", 0.8333, 0.5, 0.3565], ["C", 0.0, 0.8333, 0.3565], ["C", 0.0, 0.3333, 0.3565], ["H", 0.1667, 0.6667, 0.3336], ["H", 0.3333, 0.0, 0.3336], ["H", 0.1667, 0.1667, 0.3336], ["H", 0.3333, 0.5, 0.3336], ["H", 0.5, 0.8333, 0.3336], ["H", 0.5, 0.3333, 0.3336], ["H", 0.6667, 0.6667, 0.3336], ["H", 0.8333, 0.0, 0.3336], ["H", 0.6667, 0.1667, 0.3336], ["H", 0.8333, 0.5, 0.3336], ["H", 0.0, 0.8333, 0.3336], ["H", 0.0, 0.3333, 0.3336], ["Si", 0.0034, 0.5057, 0.997], ["Si", 0.1677, 0.8335, 0.9994], ["Si", 0.0049, 0.0049, 0.0003], ["Si", 0.1639, 0.3322, 0.0016], ["Si", 0.3279, 0.6643, 0.9997], ["Si", 0.3377, 0.17, 0.9986], ["Si", 0.5024, 0.5049, 0.9987], ["Si", 0.6726, 0.8412, 0.0005], ["Si", 0.5025, 0.0024, 0.0006], ["Si", 0.6671, 0.3332, 0.0002], ["Si", 0.8316, 0.6686, 0.9984], ["Si", 0.8334, 0.1717, 0.0014], ["C", 0.1659, 0.6681, 0.0134], ["C", 0.3341, 0.0012, 0.0126], ["C", 0.1699, 0.1678, 0.0136], ["C", 0.3335, 0.4999, 0.0132], ["C", 0.4996, 0.8332, 0.0129], ["C", 0.5024, 0.3375, 0.0126], ["C", 0.6686, 0.6705, 0.0129], ["C", 0.8386, 0.0059, 0.0134], ["C", 0.6664, 0.1683, 0.0151], ["C", 0.8344, 0.5028, 0.0116], ["C", 0.9995, 0.8343, 0.0125], ["C", 0.9998, 0.3382, 0.0134], ["Si", 0.1664, 0.6666, 0.0534], ["Si", 0.3334, 0.0001, 0.0533], ["Si", 0.1674, 0.1667, 0.0538], ["Si", 0.3337, 0.5002, 0.0535], ["Si", 0.4996, 0.833, 0.0535], ["Si", 0.5002, 0.3341, 0.0532], ["Si", 0.667, 0.6669, 0.0534], ["Si", 0.8344, 0.001, 0.0539], ["Si", 0.6664, 0.167, 0.0544], ["Si", 0.8339, 0.5007, 0.0529], ["Si", 0.9996, 0.8332, 0.0533], ["Si", 0.9999, 0.3349, 0.0536], ["C", 0.1667, 0.5, 0.0671], ["C", 0.3333, 0.8333, 0.0671], ["C", 0.1667, 1.0, 0.0671], ["C", 0.3333, 0.3333, 0.0671], ["C", 0.5, 0.6667, 0.0671], ["C", 0.5, 0.1667, 0.0671], ["C", 0.6667, 0.5, 0.0671], ["C", 0.8333, 0.8333, 0.0671], ["C", 0.6667, 1.0, 0.0671], ["C", 0.8333, 0.3333, 0.0671], ["C", 0.0, 0.6667, 0.0671], ["C", 0.0, 0.1667, 0.0671], ["Si", 0.1667, 0.5, 0.1075], ["Si", 0.3333, 0.8333, 0.1075], ["Si", 0.1667, 1.0, 0.1075], ["Si", 0.3333, 0.3333, 0.1075], ["Si", 0.5, 0.6667, 0.1075], ["Si", 0.5, 0.1667, 0.1075], ["Si", 0.6667, 0.5, 0.1075], ["Si", 0.8333, 0.8333, 0.1075], ["Si", 0.6667, 1.0, 0.1075], ["Si", 0.8333, 0.3333, 0.1075], ["Si", 0.0, 0.6667, 0.1075], ["Si", 0.0, 0.1667, 0.1075], ["C", 0.1667, 0.6667, 0.1209], ["C", 0.3333, 0.0, 0.1209], ["C", 0.1667, 0.1667, 0.1209], ["C", 0.3333, 0.5, 0.1209], ["C", 0.5, 0.8333, 0.1209], ["C", 0.5, 0.3333, 0.1209], ["C", 0.6667, 0.6667, 0.1209], ["C", 0.8333, 0.0, 0.1209], ["C", 0.6667, 0.1667, 0.1209], ["C", 0.8333, 0.5, 0.1209], ["C", 0.0, 0.8333, 0.1209], ["C", 0.0, 0.3333, 0.1209], ["Si", 0.1667, 0.6667, 0.1612], ["Si", 0.3333, 0.0, 0.1612], ["Si", 0.1667, 0.1667, 0.1612], ["Si", 0.3333, 0.5, 0.1612], ["Si", 0.5, 0.8333, 0.1612], ["Si", 0.5, 0.3333, 0.1612], ["Si", 0.6667, 0.6667, 0.1612], ["Si", 0.8333, 0.0, 0.1612], ["Si", 0.6667, 0.1667, 0.1612], ["Si", 0.8333, 0.5, 0.1612], ["Si", 0.0, 0.8333, 0.1612], ["Si", 0.0, 0.3333, 0.1612], ["C", 1.0, 0.5, 0.1745], ["C", 0.1667, 0.8333, 0.1745], ["C", 0.0, 0.0, 0.1745], ["C", 0.1667, 0.3333, 0.1745], ["C", 0.3333, 0.6667, 0.1745], ["C", 0.3333, 0.1667, 0.1745], ["C", 0.5, 0.5, 0.1745], ["C", 0.6667, 0.8333, 0.1745], ["C", 0.5, 1.0, 0.1745], ["C", 0.6667, 0.3333, 0.1745], ["C", 0.8333, 0.6667, 0.1745], ["C", 0.8333, 0.1667, 0.1745], ["Si", 1.0, 0.5, 0.215], ["Si", 0.1667, 0.8333, 0.215], ["Si", 0.0, 0.0, 0.215], ["Si", 0.1667, 0.3333, 0.215], ["Si", 0.3333, 0.6667, 0.215], ["Si", 0.3333, 0.1667, 0.215], ["Si", 0.5, 0.5, 0.215], ["Si", 0.6667, 0.8333, 0.215], ["Si", 0.5, 1.0, 0.215], ["Si", 0.6667, 0.3333, 0.215], ["Si", 0.8333, 0.6667, 0.215], ["Si", 0.8333, 0.1667, 0.215], ["C", 0.1667, 0.6667, 0.2284], ["C", 0.3333, 0.0, 0.2284], ["C", 0.1667, 0.1667, 0.2284], ["C", 0.3333, 0.5, 0.2284], ["C", 0.5, 0.8333, 0.2284], ["C", 0.5, 0.3333, 0.2284], ["C", 0.6667, 0.6667, 0.2284], ["C", 0.8333, 0.0, 0.2284], ["C", 0.6667, 0.1667, 0.2284], ["C", 0.8333, 0.5, 0.2284], ["C", 0.0, 0.8333, 0.2284], ["C", 0.0, 0.3333, 0.2284], ["H", 0.1667, 0.6667, 0.2512], ["H", 0.3333, 0.0, 0.2512], ["H", 0.1667, 0.1667, 0.2512], ["H", 0.3333, 0.5, 0.2512], ["H", 0.5, 0.8333, 0.2512], ["H", 0.5, 0.3333, 0.2512], ["H", 0.6667, 0.6667, 0.2512], ["H", 0.8333, 0.0, 0.2512], ["H", 0.6667, 0.1667, 0.2512], ["H", 0.8333, 0.5, 0.2512], ["H", 0.0, 0.8333, 0.2512], ["H", 0.0, 0.3333, 0.2512], ["Ga", 0.6747, 0.7538, 0.7918], ["O", 0.3475, 0.1531, 0.6216], ["Ga", 0.5721, 0.3779, 0.8752], ["O", 0.6815, 0.8557, 0.9656], ["Ga", 0.9771, 0.0745, 0.7858], ["O", 0.3412, 0.1714, 0.9645], ["O", 0.5609, 0.3891, 0.9133], ["N", 0.7976, 0.9084, 0.7649], ["O", 0.6019, 0.0512, 0.8217], ["O", 0.3021, 0.4865, 0.67], ["O", 0.3646, 0.8889, 0.7227], ["Ga", 0.211, 0.3733, 0.887], ["O", 0.3463, 0.9945, 0.669], ["Ga", 0.9531, 0.8847, 0.7468], ["N", 0.2429, 0.7399, 0.9036], ["O", 0.4377, 0.1366, 0.7483], ["N", 0.18, 0.7023, 0.682], ["Si", 0.7694, 0.0463, 0.7505], ["Ga", 0.7328, 0.2252, 0.8421], ["O", 0.1071, 0.2363, 0.8608], ["O", 0.1555, 0.825, 0.9644], ["Ga", 0.1295, 0.8201, 0.7808], ["N", 0.558, 0.4697, 0.8435], ["O", 0.4829, 0.6425, 0.9161], ["Ga", 0.3988, 0.7171, 0.8917], ["O", 0.381, 0.3361, 0.7647], ["Ga", 0.6359, 0.9225, 0.8458], ["O", 0.7945, 0.6711, 0.8008], ["N", 0.3305, 0.9032, 0.7817], ["O", 0.3652, 0.4799, 0.8107], ["O", 0.662, 0.8346, 0.6193], ["N", 0.1652, 0.3449, 0.6219], ["O", 0.7765, 0.4049, 0.8261], ["N", 0.6499, 0.2348, 0.6698], ["O", 0.6711, 0.1618, 0.9189], ["N", 0.5558, 0.9117, 0.8833], ["N", 0.9861, 0.7186, 0.747], ["O", 0.8354, 0.199, 0.619], ["O", 0.7173, 0.7572, 0.6693], ["Ga", 0.6556, 0.5957, 0.6455], ["O", 0.3611, 0.5523, 0.8652], ["N", 0.482, 0.5015, 0.624], ["O", 0.5857, 0.2176, 0.8655], ["Si", 0.4705, 0.5696, 0.838], ["Ga", 0.4656, 0.0301, 0.8836], ["O", 0.9414, 0.044, 0.8223], ["N", 0.9529, 0.3428, 0.6709], ["N", 0.8089, 0.1209, 0.8603], ["O", 0.6689, 0.4142, 0.7732], ["Ga", 0.6459, 0.5714, 0.9324], ["O", 0.1482, 0.2899, 0.7121], ["O", 0.8169, 0.1756, 0.9666], ["Ga", 0.8863, 0.8762, 0.6466], ["O", 0.064, 0.494, 0.7225], ["N", 0.5049, 0.9936, 0.6185], ["O", 0.8317, 0.6798, 0.9621], ["O", 0.5375, 0.6187, 0.767], ["Ga", 0.0733, 0.6724, 0.7178], ["O", 0.3495, 0.0676, 0.9041], ["Si", 0.3818, 0.4872, 0.7762], ["Si", 0.6454, 0.3737, 0.6885], ["O", 0.0333, 0.8444, 0.6607], ["Ga", 0.1608, 0.8069, 0.8784], ["Ga", 0.51, 0.1346, 0.6413], ["Ga", 0.5059, 0.8417, 0.6359], ["Ga", 0.1995, 0.0152, 0.647], ["N", 0.3209, 0.6529, 0.963], ["O", 0.0357, 0.8648, 0.9099], ["O", 0.5282, 0.0237, 0.9657], ["Ga", 0.0367, 0.1039, 0.6937], ["Si", 0.9016, 0.8003, 0.8864], ["N", 0.1089, 0.0013, 0.7761], ["Ga", 0.3057, 0.1421, 0.7768], ["Si", 0.954, 0.0935, 0.855], ["N", 0.9866, 0.5302, 0.6237], ["N", 0.5032, 0.5249, 0.9619], ["O", 0.1508, 0.3205, 0.9668], ["Si", 0.3203, 0.4877, 0.6346], ["O", 0.0216, 0.009, 0.6191], ["O", 0.7355, 0.3657, 0.7172], ["N", 0.8909, 0.0444, 0.665], ["Ga", 0.8516, 0.5784, 0.7735], ["Ga", 0.0666, 0.1711, 0.9382], ["O", 0.6051, 0.0169, 0.7577], ["O", 0.0125, 0.5197, 0.9625], ["Ga", 0.8935, 0.6253, 0.8305], ["Ga", 0.7482, 0.0628, 0.9], ["Ga", 0.0075, 0.8384, 0.948], ["O", 0.4301, 0.1851, 0.8082], ["O", 0.0168, 0.6414, 0.7999], ["Ga", 0.4095, 0.9988, 0.8175], ["O", 0.2046, 0.1659, 0.6705], ["N", 0.9724, 0.7283, 0.8627], ["Ga", 0.3205, 0.3336, 0.6917], ["O", 0.3201, 0.9276, 0.8524], ["N", 0.5015, 0.3751, 0.7041], ["Ga", 0.7003, 0.919, 0.6822], ["N", 0.9291, 0.1942, 0.7624], ["O", 0.34, 0.651, 0.6211], ["N", 0.5025, 0.8527, 0.6758], ["N", 0.2518, 0.2811, 0.9181], ["Ga", 0.3796, 0.2143, 0.9267], ["O", 0.2445, 0.485, 0.7623], ["O", 0.8965, 0.9362, 0.8717], ["O", 0.6654, 0.311, 0.9651], ["Ga", 0.0823, 0.355, 0.7447], ["Ga", 0.8228, 0.372, 0.642], ["Ga", 0.5423, 0.341, 0.7419], ["Ga", 0.9857, 0.2219, 0.6431], ["Ga", 0.5917, 0.3736, 0.8125], ["O", 0.755, 0.6844, 0.9024], ["Ga", 0.792, 0.2404, 0.6966], ["O", 0.656, 0.3249, 0.6184], ["O", 0.7393, 0.5091, 0.6669], ["Si", 0.4387, 0.9818, 0.7525], ["Ga", 0.0696, 0.7018, 0.6454], ["Si", 0.6718, 0.1691, 0.9529], ["Si", 0.358, 0.8676, 0.6872], ["Ga", 0.1659, 0.6249, 0.937], ["O", 0.9096, 0.0913, 0.9169], ["O", 0.7658, 0.0647, 0.7146], ["O", 0.17, 0.4668, 0.9163], ["O", 0.1852, 0.8491, 0.6191], ["Ga", 0.5108, 0.7235, 0.9515], ["O", 0.0161, 0.0062, 0.9643], ["O", 0.0019, 0.9467, 0.7121], ["N", 0.5846, 0.7479, 0.8274], ["Ga", 0.309, 0.4548, 0.9422], ["O", 0.819, 0.6913, 0.6203], ["Ga", 0.1313, 0.4937, 0.6846]]}, "structure_after_r2scan": {"lattice_angstrom": [[9.228, 5.328, 0.0], [-9.228, 5.328, 0.0], [0.0, 0.0, 46.854]], "sites_fractional": [["Si", 0.9972, 0.506, 0.5875], ["Si", 0.1707, 0.8358, 0.5844], ["Si", 0.003, 0.0003, 0.5845], ["Si", 0.1614, 0.3307, 0.5853], ["Si", 0.3314, 0.6619, 0.5841], ["Si", 0.3353, 0.1634, 0.5861], ["Si", 0.4978, 0.4981, 0.5863], ["Si", 0.6662, 0.8334, 0.5845], ["Si", 0.4999, 0.9975, 0.5834], ["Si", 0.6641, 0.3312, 0.5837], ["Si", 0.8296, 0.6687, 0.5852], ["Si", 0.8313, 0.1709, 0.5844], ["C", 0.1668, 0.6665, 0.5725], ["C", 0.3337, 0.0006, 0.5706], ["C", 0.1689, 0.167, 0.5723], ["C", 0.3311, 0.4964, 0.5719], ["C", 0.4976, 0.8287, 0.5711], ["C", 0.4976, 0.3325, 0.5723], ["C", 0.6633, 0.6651, 0.5717], ["C", 0.8343, 0.0019, 0.5723], ["C", 0.6655, 0.1664, 0.5703], ["C", 0.8307, 0.5015, 0.5721], ["C", 0.9999, 0.8318, 0.5718], ["C", 0.9988, 0.3373, 0.572], ["Si", 0.1664, 0.6661, 0.5315], ["Si", 0.3332, 0.0004, 0.5309], ["Si", 0.1675, 0.1667, 0.5315], ["Si", 0.3331, 0.4991, 0.5313], ["Si", 0.4992, 0.832, 0.5309], ["Si", 0.4991, 0.333, 0.5315], ["Si", 0.6656, 0.6657, 0.5313], ["Si", 0.8336, 0.0004, 0.5315], ["Si", 0.6667, 0.1668, 0.5307], ["Si", 0.833, 0.5002, 0.5315], ["Si", 0.9998, 0.8327, 0.5313], ["Si", 0.9998, 0.3346, 0.5316], ["C", 0.1667, 0.5, 0.5178], ["C", 0.3333, 0.8333, 0.5178], ["C", 0.1667, 1.0, 0.5178], ["C", 0.3333, 0.3333, 0.5178], ["C", 0.5, 0.6667, 0.5178], ["C", 0.5, 0.1667, 0.5178], ["C", 0.6667, 0.5, 0.5178], ["C", 0.8333, 0.8333, 0.5178], ["C", 0.6667, 1.0, 0.5178], ["C", 0.8333, 0.3333, 0.5178], ["C", 0.0, 0.6667, 0.5178], ["C", 0.0, 0.1667, 0.5178], ["Si", 0.1667, 0.5, 0.4774], ["Si", 0.3333, 0.8333, 0.4774], ["Si", 0.1667, 1.0, 0.4774], ["Si", 0.3333, 0.3333, 0.4774], ["Si", 0.5, 0.6667, 0.4774], ["Si", 0.5, 0.1667, 0.4774], ["Si", 0.6667, 0.5, 0.4774], ["Si", 0.8333, 0.8333, 0.4774], ["Si", 0.6667, 1.0, 0.4774], ["Si", 0.8333, 0.3333, 0.4774], ["Si", 0.0, 0.6667, 0.4774], ["Si", 0.0, 0.1667, 0.4774], ["C", 0.1667, 0.6667, 0.4639], ["C", 0.3333, 0.0, 0.4639], ["C", 0.1667, 0.1667, 0.4639], ["C", 0.3333, 0.5, 0.4639], ["C", 0.5, 0.8333, 0.4639], ["C", 0.5, 0.3333, 0.4639], ["C", 0.6667, 0.6667, 0.4639], ["C", 0.8333, 0.0, 0.4639], ["C", 0.6667, 0.1667, 0.4639], ["C", 0.8333, 0.5, 0.4639], ["C", 0.0, 0.8333, 0.4639], ["C", 0.0, 0.3333, 0.4639], ["Si", 0.1667, 0.6667, 0.4237], ["Si", 0.3333, 0.0, 0.4237], ["Si", 0.1667, 0.1667, 0.4237], ["Si", 0.3333, 0.5, 0.4237], ["Si", 0.5, 0.8333, 0.4237], ["Si", 0.5, 0.3333, 0.4237], ["Si", 0.6667, 0.6667, 0.4237], ["Si", 0.8333, 0.0, 0.4237], ["Si", 0.6667, 0.1667, 0.4237], ["Si", 0.8333, 0.5, 0.4237], ["Si", 0.0, 0.8333, 0.4237], ["Si", 0.0, 0.3333, 0.4237], ["C", 1.0, 0.5, 0.4103], ["C", 0.1667, 0.8333, 0.4103], ["C", 0.0, 0.0, 0.4103], ["C", 0.1667, 0.3333, 0.4103], ["C", 0.3333, 0.6667, 0.4103], ["C", 0.3333, 0.1667, 0.4103], ["C", 0.5, 0.5, 0.4103], ["C", 0.6667, 0.8333, 0.4103], ["C", 0.5, 1.0, 0.4103], ["C", 0.6667, 0.3333, 0.4103], ["C", 0.8333, 0.6667, 0.4103], ["C", 0.8333, 0.1667, 0.4103], ["Si", 1.0, 0.5, 0.3699], ["Si", 0.1667, 0.8333, 0.3699], ["Si", 0.0, 0.0, 0.3699], ["Si", 0.1667, 0.3333, 0.3699], ["Si", 0.3333, 0.6667, 0.3699], ["Si", 0.3333, 0.1667, 0.3699], ["Si", 0.5, 0.5, 0.3699], ["Si", 0.6667, 0.8333, 0.3699], ["Si", 0.5, 1.0, 0.3699], ["Si", 0.6667, 0.3333, 0.3699], ["Si", 0.8333, 0.6667, 0.3699], ["Si", 0.8333, 0.1667, 0.3699], ["C", 0.1667, 0.6667, 0.3565], ["C", 0.3333, 0.0, 0.3565], ["C", 0.1667, 0.1667, 0.3565], ["C", 0.3333, 0.5, 0.3565], ["C", 0.5, 0.8333, 0.3565], ["C", 0.5, 0.3333, 0.3565], ["C", 0.6667, 0.6667, 0.3565], ["C", 0.8333, 0.0, 0.3565], ["C", 0.6667, 0.1667, 0.3565], ["C", 0.8333, 0.5, 0.3565], ["C", 0.0, 0.8333, 0.3565], ["C", 0.0, 0.3333, 0.3565], ["H", 0.1667, 0.6667, 0.3336], ["H", 0.3333, 0.0, 0.3336], ["H", 0.1667, 0.1667, 0.3336], ["H", 0.3333, 0.5, 0.3336], ["H", 0.5, 0.8333, 0.3336], ["H", 0.5, 0.3333, 0.3336], ["H", 0.6667, 0.6667, 0.3336], ["H", 0.8333, 0.0, 0.3336], ["H", 0.6667, 0.1667, 0.3336], ["H", 0.8333, 0.5, 0.3336], ["H", 0.0, 0.8333, 0.3336], ["H", 0.0, 0.3333, 0.3336], ["Si", 0.0033, 0.5037, 0.9973], ["Si", 0.1678, 0.832, 0.9996], ["Si", 0.0041, 0.0022, 0.0004], ["Si", 0.164, 0.33, 0.0015], ["Si", 0.3282, 0.6623, 0.9995], ["Si", 0.3369, 0.1674, 0.9991], ["Si", 0.5021, 0.5018, 0.9992], ["Si", 0.6716, 0.8387, 0.0003], ["Si", 0.5023, 0.0008, 0.0007], ["Si", 0.6672, 0.3307, 0.0004], ["Si", 0.8311, 0.6655, 0.9991], ["Si", 0.8337, 0.1696, 0.0015], ["C", 0.1663, 0.6667, 0.0133], ["C", 0.3341, 0.9994, 0.0128], ["C", 0.1691, 0.1658, 0.0137], ["C", 0.3331, 0.4978, 0.0133], ["C", 0.4995, 0.8317, 0.0129], ["C", 0.5024, 0.3349, 0.0128], ["C", 0.6684, 0.6686, 0.0131], ["C", 0.8379, 0.0036, 0.0133], ["C", 0.6669, 0.1666, 0.0151], ["C", 0.8343, 0.5004, 0.0118], ["C", 0.9992, 0.8323, 0.0126], ["C", 0.0003, 0.3363, 0.0133], ["Si", 0.1665, 0.6664, 0.0534], ["Si", 0.3334, 0.9996, 0.0533], ["Si", 0.1672, 0.1663, 0.0538], ["Si", 0.3335, 0.4996, 0.0535], ["Si", 0.4994, 0.8327, 0.0534], ["Si", 0.5003, 0.3337, 0.0533], ["Si", 0.6668, 0.6666, 0.0535], ["Si", 0.8342, 0.0006, 0.0538], ["Si", 0.6665, 0.1667, 0.0544], ["Si", 0.8337, 0.5001, 0.053], ["Si", 0.9995, 0.8328, 0.0534], ["Si", 0.9999, 0.3345, 0.0536], ["C", 0.1667, 0.5, 0.0671], ["C", 0.3333, 0.8333, 0.0671], ["C", 0.1667, 1.0, 0.0671], ["C", 0.3333, 0.3333, 0.0671], ["C", 0.5, 0.6667, 0.0671], ["C", 0.5, 0.1667, 0.0671], ["C", 0.6667, 0.5, 0.0671], ["C", 0.8333, 0.8333, 0.0671], ["C", 0.6667, 1.0, 0.0671], ["C", 0.8333, 0.3333, 0.0671], ["C", 0.0, 0.6667, 0.0671], ["C", 0.0, 0.1667, 0.0671], ["Si", 0.1667, 0.5, 0.1075], ["Si", 0.3333, 0.8333, 0.1075], ["Si", 0.1667, 1.0, 0.1075], ["Si", 0.3333, 0.3333, 0.1075], ["Si", 0.5, 0.6667, 0.1075], ["Si", 0.5, 0.1667, 0.1075], ["Si", 0.6667, 0.5, 0.1075], ["Si", 0.8333, 0.8333, 0.1075], ["Si", 0.6667, 1.0, 0.1075], ["Si", 0.8333, 0.3333, 0.1075], ["Si", 0.0, 0.6667, 0.1075], ["Si", 0.0, 0.1667, 0.1075], ["C", 0.1667, 0.6667, 0.1209], ["C", 0.3333, 0.0, 0.1209], ["C", 0.1667, 0.1667, 0.1209], ["C", 0.3333, 0.5, 0.1209], ["C", 0.5, 0.8333, 0.1209], ["C", 0.5, 0.3333, 0.1209], ["C", 0.6667, 0.6667, 0.1209], ["C", 0.8333, 0.0, 0.1209], ["C", 0.6667, 0.1667, 0.1209], ["C", 0.8333, 0.5, 0.1209], ["C", 0.0, 0.8333, 0.1209], ["C", 0.0, 0.3333, 0.1209], ["Si", 0.1667, 0.6667, 0.1612], ["Si", 0.3333, 0.0, 0.1612], ["Si", 0.1667, 0.1667, 0.1612], ["Si", 0.3333, 0.5, 0.1612], ["Si", 0.5, 0.8333, 0.1612], ["Si", 0.5, 0.3333, 0.1612], ["Si", 0.6667, 0.6667, 0.1612], ["Si", 0.8333, 0.0, 0.1612], ["Si", 0.6667, 0.1667, 0.1612], ["Si", 0.8333, 0.5, 0.1612], ["Si", 0.0, 0.8333, 0.1612], ["Si", 0.0, 0.3333, 0.1612], ["C", 1.0, 0.5, 0.1745], ["C", 0.1667, 0.8333, 0.1745], ["C", 0.0, 0.0, 0.1745], ["C", 0.1667, 0.3333, 0.1745], ["C", 0.3333, 0.6667, 0.1745], ["C", 0.3333, 0.1667, 0.1745], ["C", 0.5, 0.5, 0.1745], ["C", 0.6667, 0.8333, 0.1745], ["C", 0.5, 1.0, 0.1745], ["C", 0.6667, 0.3333, 0.1745], ["C", 0.8333, 0.6667, 0.1745], ["C", 0.8333, 0.1667, 0.1745], ["Si", 1.0, 0.5, 0.215], ["Si", 0.1667, 0.8333, 0.215], ["Si", 0.0, 0.0, 0.215], ["Si", 0.1667, 0.3333, 0.215], ["Si", 0.3333, 0.6667, 0.215], ["Si", 0.3333, 0.1667, 0.215], ["Si", 0.5, 0.5, 0.215], ["Si", 0.6667, 0.8333, 0.215], ["Si", 0.5, 1.0, 0.215], ["Si", 0.6667, 0.3333, 0.215], ["Si", 0.8333, 0.6667, 0.215], ["Si", 0.8333, 0.1667, 0.215], ["C", 0.1667, 0.6667, 0.2284], ["C", 0.3333, 0.0, 0.2284], ["C", 0.1667, 0.1667, 0.2284], ["C", 0.3333, 0.5, 0.2284], ["C", 0.5, 0.8333, 0.2284], ["C", 0.5, 0.3333, 0.2284], ["C", 0.6667, 0.6667, 0.2284], ["C", 0.8333, 0.0, 0.2284], ["C", 0.6667, 0.1667, 0.2284], ["C", 0.8333, 0.5, 0.2284], ["C", 0.0, 0.8333, 0.2284], ["C", 0.0, 0.3333, 0.2284], ["H", 0.1667, 0.6667, 0.2512], ["H", 0.3333, 0.0, 0.2512], ["H", 0.1667, 0.1667, 0.2512], ["H", 0.3333, 0.5, 0.2512], ["H", 0.5, 0.8333, 0.2512], ["H", 0.5, 0.3333, 0.2512], ["H", 0.6667, 0.6667, 0.2512], ["H", 0.8333, 0.0, 0.2512], ["H", 0.6667, 0.1667, 0.2512], ["H", 0.8333, 0.5, 0.2512], ["H", 0.0, 0.8333, 0.2512], ["H", 0.0, 0.3333, 0.2512], ["Ga", 0.6663, 0.7348, 0.7919], ["O", 0.3472, 0.1481, 0.622], ["Ga", 0.5735, 0.3653, 0.877], ["O", 0.6791, 0.8498, 0.9654], ["Ga", 0.9713, 0.0546, 0.7863], ["O", 0.3408, 0.1687, 0.965], ["O", 0.5626, 0.3748, 0.915], ["N", 0.7925, 0.8897, 0.7654], ["O", 0.5964, 0.0352, 0.8221], ["O", 0.3016, 0.4769, 0.6704], ["O", 0.3581, 0.8726, 0.7231], ["Ga", 0.2071, 0.3593, 0.887], ["O", 0.344, 0.9845, 0.6698], ["Ga", 0.9487, 0.8664, 0.7472], ["N", 0.2381, 0.7272, 0.9036], ["O", 0.4378, 0.1204, 0.7489], ["N", 0.1757, 0.6915, 0.6822], ["Si", 0.7643, 0.0271, 0.7507], ["Ga", 0.7279, 0.2089, 0.8424], ["O", 0.1022, 0.2196, 0.8613], ["O", 0.1553, 0.8233, 0.9647], ["Ga", 0.1234, 0.8015, 0.7815], ["N", 0.5624, 0.4588, 0.8453], ["O", 0.4721, 0.6266, 0.9158], ["Ga", 0.3926, 0.7033, 0.8916], ["O", 0.3751, 0.3164, 0.7643], ["Ga", 0.6313, 0.907, 0.8463], ["O", 0.7865, 0.6525, 0.8012], ["N", 0.3251, 0.889, 0.7822], ["O", 0.3713, 0.4572, 0.8115], ["O", 0.6614, 0.8309, 0.6196], ["N", 0.1646, 0.3402, 0.6223], ["O", 0.7718, 0.3886, 0.8264], ["N", 0.6509, 0.2259, 0.6697], ["O", 0.6727, 0.1548, 0.919], ["N", 0.5516, 0.8983, 0.8838], ["N", 0.9819, 0.7007, 0.7478], ["O", 0.8362, 0.1941, 0.6193], ["O", 0.715, 0.748, 0.6695], ["Ga", 0.6552, 0.5873, 0.6457], ["O", 0.3561, 0.5362, 0.8649], ["N", 0.482, 0.4972, 0.6242], ["O", 0.583, 0.2038, 0.8661], ["Si", 0.4703, 0.5538, 0.8388], ["Ga", 0.4606, 0.0155, 0.8842], ["O", 0.9388, 0.0257, 0.823], ["N", 0.9525, 0.3326, 0.6713], ["N", 0.8036, 0.104, 0.8603], ["O", 0.6632, 0.3973, 0.7739], ["Ga", 0.6552, 0.5556, 0.9353], ["O", 0.1473, 0.2733, 0.713], ["O", 0.8178, 0.1728, 0.9666], ["Ga", 0.8842, 0.8686, 0.6464], ["O", 0.0729, 0.4857, 0.7231], ["N", 0.5036, 0.9875, 0.6189], ["O", 0.831, 0.6728, 0.9625], ["O", 0.5286, 0.6003, 0.7669], ["Ga", 0.0708, 0.658, 0.7183], ["O", 0.3482, 0.0548, 0.9053], ["Si", 0.3764, 0.4658, 0.7769], ["Si", 0.6456, 0.3635, 0.6889], ["O", 0.031, 0.8371, 0.6608], ["Ga", 0.1543, 0.7929, 0.8788], ["Ga", 0.5109, 0.1309, 0.6411], ["Ga", 0.5041, 0.8352, 0.636], ["Ga", 0.2001, 0.0058, 0.647], ["N", 0.322, 0.6467, 0.9628], ["O", 0.0314, 0.8526, 0.91], ["O", 0.5286, 0.0227, 0.9658], ["Ga", 0.0343, 0.0894, 0.694], ["Si", 0.8952, 0.784, 0.8872], ["N", 0.1038, 0.9821, 0.7765], ["Ga", 0.3015, 0.1228, 0.7769], ["Si", 0.9489, 0.0768, 0.8556], ["N", 0.9851, 0.5231, 0.6241], ["N", 0.5055, 0.5207, 0.9621], ["O", 0.1527, 0.3167, 0.9666], ["Si", 0.3205, 0.4815, 0.6348], ["O", 0.0185, 0.0051, 0.6194], ["O", 0.7374, 0.3541, 0.7172], ["N", 0.8881, 0.035, 0.6655], ["Ga", 0.8464, 0.5604, 0.7744], ["Ga", 0.0663, 0.1664, 0.9384], ["O", 0.599, 0.994, 0.7584], ["O", 0.0111, 0.5158, 0.9627], ["Ga", 0.8839, 0.6071, 0.8313], ["Ga", 0.7452, 0.0515, 0.9004], ["Ga", 0.0071, 0.8337, 0.9483], ["O", 0.4243, 0.1692, 0.8087], ["O", 0.0101, 0.6256, 0.8009], ["Ga", 0.4046, 0.9835, 0.8181], ["O", 0.2025, 0.1534, 0.6709], ["N", 0.9643, 0.7105, 0.8635], ["Ga", 0.3189, 0.3207, 0.6921], ["O", 0.3146, 0.9143, 0.8529], ["N", 0.4988, 0.3582, 0.7047], ["Ga", 0.6969, 0.9074, 0.6822], ["N", 0.9247, 0.1739, 0.7622], ["O", 0.3389, 0.6451, 0.6215], ["N", 0.4991, 0.8421, 0.6759], ["N", 0.2515, 0.2711, 0.9181], ["Ga", 0.377, 0.2029, 0.9273], ["O", 0.2317, 0.458, 0.7658], ["O", 0.8868, 0.9182, 0.8723], ["O", 0.6679, 0.3093, 0.9652], ["Ga", 0.0782, 0.3372, 0.7449], ["Ga", 0.8238, 0.3604, 0.6417], ["Ga", 0.5387, 0.3242, 0.7425], ["Ga", 0.986, 0.2118, 0.6433], ["Ga", 0.5851, 0.357, 0.8137], ["O", 0.7509, 0.668, 0.9039], ["Ga", 0.7906, 0.227, 0.6965], ["O", 0.6561, 0.32, 0.6187], ["O", 0.7364, 0.5014, 0.6678], ["Si", 0.4345, 0.9637, 0.753], ["Ga", 0.0669, 0.6945, 0.6454], ["Si", 0.6729, 0.1661, 0.953], ["Si", 0.3542, 0.8559, 0.6874], ["Ga", 0.165, 0.6128, 0.9372], ["O", 0.9126, 0.0878, 0.916], ["O", 0.7586, 0.0496, 0.7149], ["O", 0.1652, 0.4539, 0.916], ["O", 0.184, 0.8437, 0.6195], ["Ga", 0.5117, 0.713, 0.9509], ["O", 0.0145, 0.0013, 0.9643], ["O", 0.991, 0.9302, 0.7125], ["N", 0.5798, 0.7319, 0.8277], ["Ga", 0.3121, 0.4479, 0.9413], ["O", 0.8177, 0.6854, 0.6205], ["Ga", 0.1308, 0.4849, 0.6844]]}, "definitions": "The barrier for holes is the channel's valence edge less the insulator's, and that for electrons is the insulator's conduction edge less the channel's. By our own rule, the glass's valence edge passes over one filled level for every 20 anions, which in oxides usually puts it 0.2 to 0.7 eV under the highest, and with nitrogen can put it further. Its conduction edge passes over up to as many empty levels that are spread over fewer than ten atoms.", "run_times": ["r²SCAN and HSE06 on the channel's crystal (8 atoms): 8 s on 16 vCPUs (Intel Xeon).", "melt, quench and vibrations of the glass with PET-MAD, 6 runs (127 atoms): 2,746 to 3,170 s each on 4 vCPUs (AMD EPYC).", "r²SCAN relaxation of the glass in the DFT code, 6 runs (127 atoms): 212 to 664 s each on 16 vCPUs (Intel Xeon).", "levels of the glass in the DFT code, once with HSE06 and twice with dielectric-dependent PBE0, 6 runs (127 atoms): 625 to 911 s each on 16 vCPUs (Intel Xeon).", "melt and quench of the insulator on the channel with PET-MAD, 10 runs (298 atoms): 1,066 to 2,750 s each on 16 vCPUs (AMD EPYC, Intel Xeon).", "r²SCAN relaxation of the stack in the DFT code, 10 runs (394 atoms): 222 to 435 s each on 16 vCPUs (Intel Xeon)."]}